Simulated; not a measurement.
{"formula": "Fr2GeCl4", "space_group": "I4/mmm", "property": "refractive index and optical absorption", "method": {"name": "r²SCAN+rVV10 by independent particles, moved to HSE06's gap, without excitons, local fields, phonons or spin–orbit coupling", "program": "dft", "known_error": "In our tests on 54 crystals with direct gaps over 1.2 eV, it missed the refractive index measured below the gap by 3% on average, while Abbe numbers were about a quarter too high, and absorption near the edge was often only half the measured."}, "notes": ["The onsets share the error of HSE06's gap. In our tests on 31 oxides and halides of Zn, Cd, Ga, In, Ge, Sn or Sb, HSE06's gap was nearly always narrower than the measured one, by 0.55 eV on average.", "If this is a halide perovskite, its gap with the coupling is far too narrow: in our tests by 0.5 eV with germanium, and in static cubic cells by 1.1 to 2.1 with tin and 1.5 with lead.", "Coordinates of k are in the reciprocal axes of the conventional cell.", "The remaining notes are on the crystal's structure and ground state.", "Nearly all the compounds of Fr from which the hull is built are copies of like elements' compounds, so a missing competing phase is likelier than usual.", "The gap of a halide in r²SCAN+rVV10 is typically 25 to 35% too narrow, by our tests."], "caution": "Some of these results are doubtful; see the notes after them.", "values": {"refractive_index_at_long_wavelengths": 2.0, "electronic_permittivity": 4.01, "refractive_index_at_589_nm": 2.32, "refractive_index_at_589_nm_by_polarisation": {"across c": 2.49, "along c": 1.93}, "birefringence_at_long_wavelengths": 0.186, "birefringence_at_589_nm": 0.553, "abbe_number": null, "onset_of_direct_absorption_at_1_per_μm_eV": 2.2, "onset_above_band_gap_eV": 0.0, "onset_of_direct_absorption_at_10_per_μm_eV": 2.29, "direct_absorption_at_589_nm_per_μm": 0, "efficiency_of_an_ideal_solar_cell_0.5_μm_thick_by_direct_absorption_percent": 18.5}, "structure": {"cell": {"a": 5.253, "c": 17.363}, "sites": [["Fr", "4e", 0, 0, 0.3563], ["Ge", "2a", 0, 0, 0], ["Cl", "4c", 0, 0.5, 0], ["Cl", "4e", 0, 0, 0.1536]], "relaxed_in": "r²SCAN+rVV10", "starting_structure": "a guess, made by putting other elements into a structure that a learned potential had relaxed, and scaling its cell"}, "ground_state": {"method": "r²SCAN+rVV10", "program": "dft", "energy_above_hull_meV_per_atom": 25, "magnetic_order": "none"}, "notes_on_the_results": {"notes": ["Every transition is moved up by 0.49 eV, which makes the least direct gap 2.20 eV, as in HSE06. That is also its band gap.", "The transition across r²SCAN+rVV10's least direct gap, at the zone-boundary point k = (0.5, 0.5, 0), is allowed: its Kane energy 2|p|²/m is 3.81 eV, as a mean over polarisations (5.7 across c and 0.00 along c). Another strong transition lies only 0.07 eV higher, and isn't counted.", "Some polarisation reaches 1 per μm at 2.20 eV, and at 3.67 eV all of them do, a spread of 1.47 eV. By axis, it is first reached at 2.20 eV across c and 3.67 eV along c.", "Up to 9 eV, the mean ε₂, smoothed by 0.1 eV, has peaks of 3.0 at 3.8 eV, 3.4 at 5.9 eV, 3.4 at 6.7 eV and 1.9 at 7.9 eV.", "The mean index doesn't rise from 656 nm to 486, where it is 2.18 and 2.17, so it has no Abbe number.", "Sunlight (AM1.5G) offers 10.7 mA/cm² above the band gap of 2.20 eV, of which a film 500 nm thick on a mirror, with no reflection at its front, absorbs 10.6. With only the radiative loss of a perfect absorber with that gap, a film's efficiency would be 18.5%.", "Spin–orbit coupling, which is left out, narrows the least direct gap by 0.06 eV, and may move the onsets by as much."]}, "run_times": {"this_property": ["HSE06 single point with band energies (7 atoms, 75 k-points, bands at 2 k-points): 26 s on 16 vCPUs (Intel Xeon).", "r²SCAN+rVV10 single point with independent-particle optics, 2 runs (7 atoms, 64 k-points): 30 s (1 k-point for the optics, 15 empty bands) and 2.4 min (42 empty bands, k·p interpolation between the k-points) on 4 vCPUs (Intel Xeon).", "Together these used 19 vCPU-minutes."]}}